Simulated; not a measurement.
{"formula": "AmSi2", "space_group": "I4_1/amd", "property": "optical response and colour of a metal", "method": {"name": "r²SCAN", "program": "dft", "known_error": "In our tests on 21 metals, its reflectance near 633 nm missed the measured one by 4 percentage points in the median, but by 19 to 28 in copper, TiN and AuAl₂, and in an earlier test by 38 in VN."}, "notes": ["The spectrum is that of independent particles, without local fields or spin–orbit coupling. The free electrons' damping isn't calculated, but taken as 0.1 eV. The transitions between bands are smeared by 0.1 eV, and their lifetimes, which would smooth peaks and dips, are left out.", "A reflectance is a flat surface's at normal incidence, and the colour is that of its mirror reflection in daylight. They and ε are means over polarisations. The film is free-standing and has that mean ε, and the sunlight is AM1.5G. The sphere is far smaller than the wavelength, and a value for a range is a mean over photon energy.", "These are the figures of the magnetic order that is given, and can change much with that order. The plasma energy and colour can be far off if the moments are false. Correlation, which makes the electrons of a narrow f band heavier, is left out, so the real plasma energies are probably lower. r²SCAN misplaces the f levels of Am, so the transitions from or to them are unreliable.", "The lowest plasmon is taken as the first energy at which ε₁ rises through zero with an ε₂ under 2, or under 5 if that zero is sharp. The strongest peak of energy loss can lie far higher. Over 8 eV ε₁ often grazes zero, so the plasmon can be many eV wide, and another zero could have counted. Its energy hasn't been tested against measurement.", "The remaining notes are on the crystal's structure and ground state.", "Nearly all the compounds of Am from which the hull is built are copies of like elements' compounds, so a missing competing phase is likelier than usual.", "A partly filled 5f shell has several states in r²SCAN, and a calculation can end in one that is up to 0.1 eV per atom above the lowest, with another gap and another ranking of the magnetic orders. In our tests, r²SCAN's volumes for metals with moments on americium ran from 4 to 15% too large. In our tests against measurement, r²SCAN bound trivalent americium too weakly, by about 0.8 eV for each Am atom, and tetravalent by 0.4. So it can make americium divalent where it really isn't.", "The ground state's moments on americium are the spins alone, without the orbital moments that spin–orbit coupling brings. In trivalent americium, the usual kind, the orbital moment cancels the spin, so americium may really have no moment.", "DFT can miss strong correlation in the 5f bands of americium, so the real states at the Fermi level may be quite different.", "r²SCAN can give a metal moments that are too large, or that the real one lacks, and can choose the wrong order."], "values": {"unscreened_plasma_energy_of_free_electrons_eV": 2.29, "least_unscreened_plasma_energy_over_polarisations_eV": 1.95, "polarisation_of_plasmon_and_onset": "across c", "lowest_plasmon_eV": 15.72, "interband_onset_eV": null, "reflectance_percent": {"450 nm": 49, "550 nm": 54, "633 nm": 55, "650 nm": 55}, "permittivity_at_633_nm": {"ε1": 1.1, "ε2": 22}, "interband_ε2": {"0.5 eV": 64, "0.75 eV": 52, "1 eV": 36, "1.25 eV": 31, "1.5 eV": 30, "2 eV": 22, "3 eV": 11, "5 eV": 11}, "colour_CIELAB": {"L*": 79, "a*": -2, "b*": 5, "C*": 5}, "sunlight_absorbed_by_an_opaque_piece_percent": 44, "daylight_through_a_10_nm_film_percent": 22, "width_of_hyperbolic_range_eV": 0.0, "absorption_of_a_small_sphere_in_water_um2_per_um3": {"400 to 700 nm": 16, "700 to 1350 nm": 4.5}, "mean_interband_ε2_from_800_to_2500_nm": 40}, "structure": {"origin_choice": 2, "cell": {"a": 4.115, "c": 13.775}, "sites": [["Am", "4a", 0, 0.75, 0.125], ["Si", "8e", 0, 0.25, 0.291]], "relaxed_in": "r²SCAN", "starting_structure": "a guess, made by putting other elements into another crystal's structure, with its cell estimated from like compounds, by learned potentials and a fit to DFT's volumes"}, "ground_state": {"method": "r²SCAN", "program": "dft", "energy_above_hull_meV_per_atom": 0, "magnetic_order": "antiferromagnetic"}, "notes_on_the_results": {"notes": ["The free electrons' plasma energy is 2.29 eV (2.4 across c and 1.9 along c). The plasmon is given for light polarised across c, where the crystal conducts best. That polarisation's ε₁ first rises through zero at 0.22 eV, but with an ε₂ of 121 that is too damped to count as a plasmon. The lowest zero that is sharp, or has little loss, is the plasmon at 15.72 eV.", "For light polarised across c, the ε₂ of the transitions between bands is already over 1 at 0.3 eV, the lowest energy that is looked at, so no onset is given. A clear window, in which it stays under 1 just above the plasmon, is looked for only where the plasmon lies under 5 eV.", "At 633 nm, depending on the polarisation, it reflects 55% across c and 53% along c, a contrast of 2 points.", "The absorption of a small sphere of it in water has no strong, clear peak between 0.5 and 5 eV, but rises to 47 μm² per μm³ by 5 eV. The sphere's plasmon needs ε₁ near −3.5 and a small ε₂.", "From 3.99 eV to 4.59 eV, ε₁ is negative for one polarisation and positive for another, and that is the widest of several such stretches. But to count as hyperbolic it has to be larger in size than ε₂ in both, and no such range is 0.05 eV wide. Within that stretch it comes nearest at 4.33 eV, where ε is 2.3 + 12i across c and −2.8 + 15i along c."]}, "run_times": {"this_property": ["r²SCAN single point with independent-particle optics (6 atoms, 800 k-points, 59 empty bands, k·p interpolation between the k-points, spin-polarised): 56 min on 4 vCPUs (Intel Xeon)."]}}